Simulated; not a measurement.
{"title": "La dissolved in MoSi₂", "series": ["Guests in MoSi₂, on the Mo site", "Guests in MoSi₂, on the Si site", "La in silicides, on a metal's site", "La in silicides, on a non-metal's site"], "method": "Plane-wave PAW DFT in our DFT code, in a neutral periodic cell of the ideal crystal, of fixed size, at 0 K, with no zero-point energy or spin–orbit coupling. The learned potential PET-OMat-S 1.0 proposed starting structures, and gives none of the values. r²SCAN relaxed them with quicker settings: a 2×2×2 k-mesh, a smearing of 0.2 eV, coarser grids, larger cores for a host's late metals, and plane waves that fade out around 390 eV. r²SCAN's energies are single points at those structures, on a 5×5×5 mesh (interpolated from a coarser one) with that cutoff at 450 eV and a search for lower electronic and magnetic states, and are extrapolated from a smearing of 0.1 eV to none. PBEsol, RPBE and optB86b-vdW gave single points on the coarse mesh, with spin only where r²SCAN has moments and with those structures stretched to each one's own lattice, and take r²SCAN's correction for the mesh.", "definitions": "A solution energy is that of putting one guest atom in the crystal, and is positive where that costs energy. The guest comes from double hexagonal close-packed La. A removed host atom goes to a reservoir at either of two limits. Each is where the host meets that pure element (body-centred cubic Mo; diamond-cubic Si) or, if that comes first, where the other element's vacancies cost nothing. Each method has its own limits, which are named as in r²SCAN. These are outer bounds, which ignore antisites, the host's other compounds and any that the guest would form. A relaxation volume is by how much the defect would swell the crystal at a fixed shape (which the bulk modulus also assumes), from the cell's pressure. The strain energy is roughly what that swelling would take off the solution energy, and hasn't been taken off. A route's highest saddle includes the making of any vacancy, and so is its activation energy in equilibrium, along its easiest direction. Routes and sites that aren't listed aren't compared, and may be lower.", "known_errors": "These solution energies haven't been checked against measurements. In compounds, activation energies were on average 51% off the measured ones, and 9 of 10 were too high. That misses our mark for the values. In tests, a final mesh 1.6 times as dense moved 9 solution energies by 0.03 eV on average (0.9% of their size, and 0.06 eV at most). Cells of twice the size moved 15 solution energies by 0.05 eV on average (1.4% of their size, and 0.19 eV at most). VASP in our DFT code's place moved 9 solution energies by 0.01 eV on average (0.3% of their size, and 0.03 eV at most).", "doubts": ["Some of these results are doubtful; see the notes after them."], "host": {"name": "MoSi₂", "structure": "tetragonal MoSi₂ type", "space_group": "I4/mmm (139)", "r²SCAN lattice constants, Å": [3.202, 3.202, 7.819], "r²SCAN bulk modulus, GPa": 219, "supercell": "192 sites, at least 15.01 Å from their images", "formation energy, eV per atom": {"r²SCAN": -0.47, "PBEsol": -0.6, "RPBE": -0.46, "optB86b-vdW": -0.46}, "r²SCAN mean Bader charges, e": {"Mo": 0.15, "Si": -0.08}, "r²SCAN chemical potentials, in eV from the pure elements'": {"Mo-rich": {"Mo": 0.0, "Si": -0.71}, "Si-rich": {"Mo": -1.41, "Si": 0.0}}}, "sites": {"on the Mo site": {"solution energy, eV": {"against pure Mo": {"r²SCAN": 7.3, "PBEsol": 6.59, "RPBE": 6.4, "optB86b-vdW": 6.27}, "Mo-rich": {"r²SCAN": 7.3, "PBEsol": 6.59, "RPBE": 6.4, "optB86b-vdW": 6.27}, "Si-rich": {"r²SCAN": 5.88, "PBEsol": 4.79, "RPBE": 5.02, "optB86b-vdW": 4.89}}, "agreement": "r²SCAN, PBEsol, RPBE and optB86b-vdW put its value against pure Mo from 6.27 to 7.30 eV, a spread of 14% of r²SCAN's value.", "in r²SCAN": {"guest's nearest atoms' distances, Å": {"Si": [2.75, 2.76, 2.77, 2.77, 2.77, 2.77, 2.79, 2.79, 2.83, 2.83], "Mo": [3.16, 3.19, 3.33, 3.36]}, "guest's Bader charge, e": 0.87, "guest's Bader volume, Å³": 17.0, "guest's moment, μB": 0.0, "relaxation volume, Å³": 23.0, "those distances in the perfect crystal, Å": {"Si": [2.6, 2.6, 2.6, 2.6, 2.6, 2.6, 2.6, 2.6, 2.62, 2.62], "Mo": [3.2, 3.2, 3.2, 3.2]}, "guest's distance from the site, Å": 0.14, "largest move of a host atom, Å": 0.29, "strain energy of the fixed cell, eV": 0.14, "atoms around the guest (x y z from it, Å)": "Si -1.68 -1.73 -1.32; Si -1.68 -1.73 1.34; Si 0.21 0.14 -2.75; Si -1.60 1.83 -1.33; Si -1.60 1.82 1.34; Si 0.20 0.13 2.76; Si 1.84 -1.62 -1.33; Si 1.83 -1.62 1.34; Si 1.79 1.75 -1.32; Si 1.79 1.75 1.34; Mo -3.16 0.07 0.01; Mo 0.11 -3.19 0.01; Mo 0.12 3.32 0.01; Mo 3.36 0.08 0.01"}}, "on the Si site": {"solution energy, eV": {"against pure Si": {"r²SCAN": 4.89, "PBEsol": 4.76, "RPBE": 4.62, "optB86b-vdW": 4.37}, "Mo-rich": {"r²SCAN": 4.18, "PBEsol": 3.85, "RPBE": 3.93, "optB86b-vdW": 3.68}, "Si-rich": {"r²SCAN": 4.89, "PBEsol": 4.76, "RPBE": 4.62, "optB86b-vdW": 4.37}}, "agreement": "r²SCAN, PBEsol, RPBE and optB86b-vdW put its value against pure Si from 4.37 to 4.89 eV, a spread of 11% of r²SCAN's value.", "in r²SCAN": {"guest's nearest atoms' distances, Å": {"Mo": [2.49, 2.89, 2.89, 2.89, 2.89], "Si": [2.76, 2.76, 2.76, 2.76, 2.91, 3.2, 3.2, 3.2, 3.2]}, "guest's Bader charge, e": 0.86, "guest's Bader volume, Å³": 16.7, "guest's moment, μB": 0.0, "relaxation volume, Å³": 18.9, "those distances in the perfect crystal, Å": {"Si": [2.58, 2.63, 2.63, 2.63, 2.63, 3.2, 3.2, 3.2, 3.2], "Mo": [2.6, 2.6, 2.6, 2.6, 2.62]}, "guest's distance from the site, Å": 0.3, "largest move of a host atom, Å": 0.27, "strain energy of the fixed cell, eV": 0.1, "atoms around the guest (x y z from it, Å)": "Mo 0.00 0.00 2.49; Si 1.79 -1.79 1.09; Si 1.79 1.79 1.09; Si -1.79 1.79 1.09; Si -1.79 -1.79 1.09; Mo 1.67 -1.67 -1.66; Mo 1.67 1.67 -1.66; Mo -1.67 1.67 -1.66; Mo -1.67 -1.67 -1.66; Si 0.00 0.00 -2.91; Si 3.19 0.00 -0.32; Si 0.00 -3.19 -0.32; Si 0.00 3.19 -0.32; Si -3.19 0.00 -0.32"}}}, "notes_on_the_results": {"doubts": ["The route by Si vacancies has doubts, which its own record lists."]}, "run_times": ["r²SCAN relaxation of the perfect supercell, in our DFT code (192 atoms): 129 s on 16 vCPUs (AMD EPYC).", "r²SCAN single points at the full cutoff, on the fine mesh with a search for lower electronic states, and on the coarse mesh, in our DFT code, 3 runs (192 atoms): 718 to 3,024 s each on 32 vCPUs (AMD EPYC, Intel Xeon).", "single points in PBEsol, RPBE, optB86b-vdW, in our DFT code, 3 runs (192 atoms): 216 to 374 s each on 8 vCPUs (AMD EPYC).", "relaxations of a reference crystal or molecule in each functional, in our DFT code, 8 runs (1 to 8 atoms): 5 to 59 s each on 8 vCPUs (AMD EPYC).", "a search for single sites' forms with the learned potential PET-OMat-S 1.0, which only proposes structures, 2 runs (192 atoms): 69 to 82 s each on 4 vCPUs (Intel Xeon).", "r²SCAN relaxations of one site, in our DFT code, 2 runs (192 atoms): 205 to 1,173 s each on 8 vCPUs (AMD EPYC, Intel Xeon)."]}